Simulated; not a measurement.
{"series": "B in place of the C on the dangling bonds in a stack of SiO₂ on the polar faces of 4H-SiC", "what_changes": "the site", "about": "These values are gathered from the members' own records, and the series may have further members that aren't given here. A pair of members is compared in the methods that have both. The methods disagree on it if two put it in opposite orders, each by more than any stated margin, and it's otherwise too close to tell if one is within that margin. Signs are counted likewise. A percentage is null where the mean size is within the margin. Agreement between methods doesn't show that they're right.", "quantities": [{"quantity": "the energy that passivation takes up, in eV, with atoms exchanged with their elements and the Fermi level at mid-gap in 4H-SiC", "methods_and_checks": ["Plane-wave PAW DFT, with waves that fade out about a cutoff of 510 eV and end at 561, the one k-point (¼, ¼, ¼) and 0.01 eV of Gaussian smearing. The meta-GGA r²SCAN and the screened hybrid HSE06 each relaxed all the atoms, at a fixed lattice. The learned potential PET-MAD proposed the forms. Each defect is in its lowest held charge, and a group such as OH is whole unless a note says otherwise. A layer's band edges are calculated apart, in the same functional on a k-mesh, and lined up by the potential at its inner atoms. They are the bulk material's, and lack a thin layer's confinement, though a monolayer's are those of the lone sheet. A crystal's have r²SCAN's shift from spin–orbit coupling, which nothing else has, and a glass's lie in the tails of its bands. Against 10 measured activation energies of H₂'s reaction with dangling bonds and of the H's loss, with zero-point terms, HSE06 was 0.35 eV off on average (16% of their size). That missed our marks, but beat predicting no change between like cases. The others' mean misses were: HISS 0.36 eV (17%), r²SCAN 0.39 eV (18%). At the Si and Ge of a channel, its barriers counted from H₂ in the gas were on average 0.33 eV too low (21%), and its energies to free an H atom 0.48 eV too high (18%). Some of the measured barriers count from H₂ dissolved in the oxide, which could move that first error by 0.1 eV (6%) either way. Those are all in Si, SiGe, SiC or SiO₂, and no other material's, passivant's or step's energy was checked. r²SCAN's anharmonic X–H stretches were on average 2.6% from 12 measured ones, some of them on free surfaces. That failed our check, as it did no better between like cases than predicting no change. Against 10 measured levels of dangling bonds at Si and SiC under SiO₂, HSE06 was 0.58 eV off on average (28% of the gap). That failed our check, as it did no better between like cases than predicting no change. On Si its +1/0 levels were on average 0.31 eV too low (28%), and its 0/−1 levels 0.13 eV too high (12%). On SiC those of a C adatom over a second-layer C, which may not be the measured centre, were 2.01 eV too high (62%). On the hollow site, which was tried afterwards, its +1/0 level was 0.43 eV too low (13%), and its 0/−1 level 0.92 eV too high (28%). Against 46 measured levels of main-group defects in bulk crystals, placed in the middle of such stacks' channels, HSE06 gave a value for 43, and was 0.13 eV off on average (7% of the gap). That missed our marks, but beat predicting no change between like cases. Against 24 measured levels of transition metals placed likewise, HSE06 was 0.18 eV off on average (13% of the gap). That passed our check. Against 9 measured levels in insulators, which are less surely assigned, HSE06 gave a value for 7, and was 0.54 eV off on average (8% of the insulator's calculated gap), mostly too low. That missed our marks, but beat predicting no change between like cases. Against 36 measured valence offsets at insulators, HSE06 was 0.73 eV off on average (36% of their size), mostly too low. That missed our marks, but beat predicting no change between like cases. HSE06's isotropic hyperfine couplings were a median of 22% from 9 measured ones. That missed our marks, but beat predicting no change between like cases. For SiO₂ on the polar faces of 4H-SiC, the HSE06 barrier for holes from 4H-SiC into amorphous SiO₂, at its (0001) face, is 0.64 eV (23%) under the median of 4 laboratories' measurements, which span 1.1 eV. For SiO₂ on the polar faces of 4H-SiC, the HSE06 barrier for electrons from the valence edge of 4H-SiC into amorphous SiO₂, at its (0001) face, is 0.72 eV (12%) under one laboratory's measurement."], "members": [{"member": "a dangling bond on C, backed by three Si (a C adatom over a second-layer C), at H182, 0.4 Å into the amorphous SiO₂ from interface 1, the Si face, (0001), of 4H-SiC under SiO₂", "note": "At mid-gap HSE06 has the charge +1 when bare, and 0 with the passivant. With the passivant: In HSE06's charge +2 every held start rebonded, so that the defect left the site at which it was made, or spread into the glass. A level to a charge that stayed includes that rearrangement, which needn't be undone when the carrier returns.", "HSE06": -1.08, "HISS": -1.05, "r²SCAN": -1.23}, {"member": "a dangling bond on C, backed by three Si, at H185, 1.0 Å into the 4H-SiC from interface 2, the C face, (000-1), of 4H-SiC under SiO₂", "HSE06": 0.97, "HISS": 1.02, "r²SCAN": 1.09}, {"member": "a dangling bond on C, backed by three Si, at H187, 0.9 Å into the 4H-SiC from interface 2, the C face, (000-1), of 4H-SiC under SiO₂", "HSE06": 0.87, "HISS": 0.92, "r²SCAN": 0.99}], "agreement": {"margin": 0.05, "all methods": {"on_each_member's_sign": {"agree": 3, "disagree": 0}, "on_each_pair's_order": {"agree": 3, "disagree": 0}}, "HISS against HSE06": {"on_each_member's_sign": {"agree": 3, "disagree": 0}, "on_each_pair's_order": {"agree": 3, "disagree": 0}, "mean_difference": 0.0433, "mean_absolute_difference_as_percent_of_the_mean_size": 4.5, "mean_absolute_difference_in_changes_between_members_as_percent_of_their_mean_size": 1.0}, "r²SCAN against HSE06": {"on_each_member's_sign": {"agree": 3, "disagree": 0}, "on_each_pair's_order": {"agree": 3, "disagree": 0}, "mean_difference": 0.03, "mean_absolute_difference_as_percent_of_the_mean_size": 13.4, "mean_absolute_difference_in_changes_between_members_as_percent_of_their_mean_size": 13.2}}}, {"quantity": "the level +1/0 with the passivant, in eV over the valence edge of 4H-SiC", "methods_and_checks": ["Plane-wave PAW DFT, with waves that fade out about a cutoff of 510 eV and end at 561, the one k-point (¼, ¼, ¼) and 0.01 eV of Gaussian smearing. The meta-GGA r²SCAN and the screened hybrid HSE06 each relaxed all the atoms, at a fixed lattice. The learned potential PET-MAD proposed the forms. Each defect is in its lowest held charge, and a group such as OH is whole unless a note says otherwise. A layer's band edges are calculated apart, in the same functional on a k-mesh, and lined up by the potential at its inner atoms. They are the bulk material's, and lack a thin layer's confinement, though a monolayer's are those of the lone sheet. A crystal's have r²SCAN's shift from spin–orbit coupling, which nothing else has, and a glass's lie in the tails of its bands. Against 10 measured activation energies of H₂'s reaction with dangling bonds and of the H's loss, with zero-point terms, HSE06 was 0.35 eV off on average (16% of their size). That missed our marks, but beat predicting no change between like cases. The others' mean misses were: HISS 0.36 eV (17%), r²SCAN 0.39 eV (18%). At the Si and Ge of a channel, its barriers counted from H₂ in the gas were on average 0.33 eV too low (21%), and its energies to free an H atom 0.48 eV too high (18%). Some of the measured barriers count from H₂ dissolved in the oxide, which could move that first error by 0.1 eV (6%) either way. Those are all in Si, SiGe, SiC or SiO₂, and no other material's, passivant's or step's energy was checked. r²SCAN's anharmonic X–H stretches were on average 2.6% from 12 measured ones, some of them on free surfaces. That failed our check, as it did no better between like cases than predicting no change. Against 10 measured levels of dangling bonds at Si and SiC under SiO₂, HSE06 was 0.58 eV off on average (28% of the gap). That failed our check, as it did no better between like cases than predicting no change. On Si its +1/0 levels were on average 0.31 eV too low (28%), and its 0/−1 levels 0.13 eV too high (12%). On SiC those of a C adatom over a second-layer C, which may not be the measured centre, were 2.01 eV too high (62%). On the hollow site, which was tried afterwards, its +1/0 level was 0.43 eV too low (13%), and its 0/−1 level 0.92 eV too high (28%). Against 46 measured levels of main-group defects in bulk crystals, placed in the middle of such stacks' channels, HSE06 gave a value for 43, and was 0.13 eV off on average (7% of the gap). That missed our marks, but beat predicting no change between like cases. Against 24 measured levels of transition metals placed likewise, HSE06 was 0.18 eV off on average (13% of the gap). That passed our check. Against 9 measured levels in insulators, which are less surely assigned, HSE06 gave a value for 7, and was 0.54 eV off on average (8% of the insulator's calculated gap), mostly too low. That missed our marks, but beat predicting no change between like cases. Against 36 measured valence offsets at insulators, HSE06 was 0.73 eV off on average (36% of their size), mostly too low. That missed our marks, but beat predicting no change between like cases. HSE06's isotropic hyperfine couplings were a median of 22% from 9 measured ones. That missed our marks, but beat predicting no change between like cases. For SiO₂ on the polar faces of 4H-SiC, the HSE06 barrier for holes from 4H-SiC into amorphous SiO₂, at its (0001) face, is 0.64 eV (23%) under the median of 4 laboratories' measurements, which span 1.1 eV. For SiO₂ on the polar faces of 4H-SiC, the HSE06 barrier for electrons from the valence edge of 4H-SiC into amorphous SiO₂, at its (0001) face, is 0.72 eV (12%) under one laboratory's measurement."], "members": [{"member": "a dangling bond on C, backed by three Si (a C adatom over a second-layer C), at H182, 0.4 Å into the amorphous SiO₂ from interface 1, the Si face, (0001), of 4H-SiC under SiO₂", "note": "In HSE06 these two charges are never the lowest together. With the passivant: In HSE06's charge +2 every held start rebonded, so that the defect left the site at which it was made, or spread into the glass. A level to a charge that stayed includes that rearrangement, which needn't be undone when the carrier returns.", "HSE06": 0.08, "HISS": 0.35, "TASK": -0.34, "r²SCAN": -0.25}, {"member": "a dangling bond on C, backed by three Si, at H185, 1.0 Å into the 4H-SiC from interface 2, the C face, (000-1), of 4H-SiC under SiO₂", "HSE06": 0.07, "HISS": 0.1, "TASK": 0.0, "r²SCAN": 0.01}, {"member": "a dangling bond on C, backed by three Si, at H187, 0.9 Å into the 4H-SiC from interface 2, the C face, (000-1), of 4H-SiC under SiO₂", "HSE06": 0.04, "HISS": 0.07, "TASK": -0.02, "r²SCAN": 0.0}], "agreement": {"margin": 0.05, "HISS against HSE06": {"on_each_member's_sign": {"agree": 2, "disagree": 0, "too_close_to_tell": 1}, "on_each_pair's_order": {"agree": 0, "disagree": 0, "too_close_to_tell": 3}, "mean_difference": 0.11, "mean_absolute_difference_as_percent_of_the_mean_size": 173.7, "mean_absolute_difference_in_changes_between_members_as_percent_of_their_mean_size": null}, "TASK against HSE06": {"on_each_member's_sign": {"agree": 0, "disagree": 1, "too_close_to_tell": 2}, "on_each_pair's_order": {"agree": 0, "disagree": 0, "too_close_to_tell": 3}, "mean_difference": -0.183, "mean_absolute_difference_as_percent_of_the_mean_size": 289.5, "mean_absolute_difference_in_changes_between_members_as_percent_of_their_mean_size": null}, "r²SCAN against HSE06": {"on_each_member's_sign": {"agree": 0, "disagree": 1, "too_close_to_tell": 2}, "on_each_pair's_order": {"agree": 0, "disagree": 0, "too_close_to_tell": 3}, "mean_difference": -0.143, "mean_absolute_difference_as_percent_of_the_mean_size": 226.3, "mean_absolute_difference_in_changes_between_members_as_percent_of_their_mean_size": null}}}, {"quantity": "the level 0/−1 with the passivant, in eV over the valence edge of 4H-SiC", "methods_and_checks": ["Plane-wave PAW DFT, with waves that fade out about a cutoff of 510 eV and end at 561, the one k-point (¼, ¼, ¼) and 0.01 eV of Gaussian smearing. The meta-GGA r²SCAN and the screened hybrid HSE06 each relaxed all the atoms, at a fixed lattice. The learned potential PET-MAD proposed the forms. Each defect is in its lowest held charge, and a group such as OH is whole unless a note says otherwise. A layer's band edges are calculated apart, in the same functional on a k-mesh, and lined up by the potential at its inner atoms. They are the bulk material's, and lack a thin layer's confinement, though a monolayer's are those of the lone sheet. A crystal's have r²SCAN's shift from spin–orbit coupling, which nothing else has, and a glass's lie in the tails of its bands. Against 10 measured activation energies of H₂'s reaction with dangling bonds and of the H's loss, with zero-point terms, HSE06 was 0.35 eV off on average (16% of their size). That missed our marks, but beat predicting no change between like cases. The others' mean misses were: HISS 0.36 eV (17%), r²SCAN 0.39 eV (18%). At the Si and Ge of a channel, its barriers counted from H₂ in the gas were on average 0.33 eV too low (21%), and its energies to free an H atom 0.48 eV too high (18%). Some of the measured barriers count from H₂ dissolved in the oxide, which could move that first error by 0.1 eV (6%) either way. Those are all in Si, SiGe, SiC or SiO₂, and no other material's, passivant's or step's energy was checked. r²SCAN's anharmonic X–H stretches were on average 2.6% from 12 measured ones, some of them on free surfaces. That failed our check, as it did no better between like cases than predicting no change. Against 10 measured levels of dangling bonds at Si and SiC under SiO₂, HSE06 was 0.58 eV off on average (28% of the gap). That failed our check, as it did no better between like cases than predicting no change. On Si its +1/0 levels were on average 0.31 eV too low (28%), and its 0/−1 levels 0.13 eV too high (12%). On SiC those of a C adatom over a second-layer C, which may not be the measured centre, were 2.01 eV too high (62%). On the hollow site, which was tried afterwards, its +1/0 level was 0.43 eV too low (13%), and its 0/−1 level 0.92 eV too high (28%). Against 46 measured levels of main-group defects in bulk crystals, placed in the middle of such stacks' channels, HSE06 gave a value for 43, and was 0.13 eV off on average (7% of the gap). That missed our marks, but beat predicting no change between like cases. Against 24 measured levels of transition metals placed likewise, HSE06 was 0.18 eV off on average (13% of the gap). That passed our check. Against 9 measured levels in insulators, which are less surely assigned, HSE06 gave a value for 7, and was 0.54 eV off on average (8% of the insulator's calculated gap), mostly too low. That missed our marks, but beat predicting no change between like cases. Against 36 measured valence offsets at insulators, HSE06 was 0.73 eV off on average (36% of their size), mostly too low. That missed our marks, but beat predicting no change between like cases. HSE06's isotropic hyperfine couplings were a median of 22% from 9 measured ones. That missed our marks, but beat predicting no change between like cases. For SiO₂ on the polar faces of 4H-SiC, the HSE06 barrier for holes from 4H-SiC into amorphous SiO₂, at its (0001) face, is 0.64 eV (23%) under the median of 4 laboratories' measurements, which span 1.1 eV. For SiO₂ on the polar faces of 4H-SiC, the HSE06 barrier for electrons from the valence edge of 4H-SiC into amorphous SiO₂, at its (0001) face, is 0.72 eV (12%) under one laboratory's measurement."], "members": [{"member": "a dangling bond on C, backed by three Si (a C adatom over a second-layer C), at H182, 0.4 Å into the amorphous SiO₂ from interface 1, the Si face, (0001), of 4H-SiC under SiO₂", "note": "With the passivant: In HSE06's charge +2 every held start rebonded, so that the defect left the site at which it was made, or spread into the glass. A level to a charge that stayed includes that rearrangement, which needn't be undone when the carrier returns.", "HSE06": 3.92, "HISS": 4.35, "TASK": 3.58, "r²SCAN": 3.4}, {"member": "a dangling bond on C, backed by three Si, at H185, 1.0 Å into the 4H-SiC from interface 2, the C face, (000-1), of 4H-SiC under SiO₂", "HSE06": 2.22, "HISS": 2.59, "TASK": 1.89, "r²SCAN": 1.7}, {"member": "a dangling bond on C, backed by three Si, at H187, 0.9 Å into the 4H-SiC from interface 2, the C face, (000-1), of 4H-SiC under SiO₂", "HSE06": 2.31, "HISS": 2.69, "TASK": 2.0, "r²SCAN": 1.8}], "agreement": {"margin": 0.05, "HISS against HSE06": {"on_each_member's_sign": {"agree": 3, "disagree": 0}, "on_each_pair's_order": {"agree": 3, "disagree": 0}, "mean_difference": 0.393, "mean_absolute_difference_as_percent_of_the_mean_size": 14.0, "mean_absolute_difference_in_changes_between_members_as_percent_of_their_mean_size": 3.5}, "TASK against HSE06": {"on_each_member's_sign": {"agree": 3, "disagree": 0}, "on_each_pair's_order": {"agree": 3, "disagree": 0}, "mean_difference": -0.327, "mean_absolute_difference_as_percent_of_the_mean_size": 11.6, "mean_absolute_difference_in_changes_between_members_as_percent_of_their_mean_size": 1.8}, "r²SCAN against HSE06": {"on_each_member's_sign": {"agree": 3, "disagree": 0}, "on_each_pair's_order": {"agree": 3, "disagree": 0}, "mean_difference": -0.517, "mean_absolute_difference_as_percent_of_the_mean_size": 18.3, "mean_absolute_difference_in_changes_between_members_as_percent_of_their_mean_size": 0.6}}}, {"quantity": "the level −1/−2 with the passivant, in eV over the valence edge of 4H-SiC", "methods_and_checks": ["Plane-wave PAW DFT, with waves that fade out about a cutoff of 510 eV and end at 561, the one k-point (¼, ¼, ¼) and 0.01 eV of Gaussian smearing. The meta-GGA r²SCAN and the screened hybrid HSE06 each relaxed all the atoms, at a fixed lattice. The learned potential PET-MAD proposed the forms. Each defect is in its lowest held charge, and a group such as OH is whole unless a note says otherwise. A layer's band edges are calculated apart, in the same functional on a k-mesh, and lined up by the potential at its inner atoms. They are the bulk material's, and lack a thin layer's confinement, though a monolayer's are those of the lone sheet. A crystal's have r²SCAN's shift from spin–orbit coupling, which nothing else has, and a glass's lie in the tails of its bands. Against 10 measured activation energies of H₂'s reaction with dangling bonds and of the H's loss, with zero-point terms, HSE06 was 0.35 eV off on average (16% of their size). That missed our marks, but beat predicting no change between like cases. The others' mean misses were: HISS 0.36 eV (17%), r²SCAN 0.39 eV (18%). At the Si and Ge of a channel, its barriers counted from H₂ in the gas were on average 0.33 eV too low (21%), and its energies to free an H atom 0.48 eV too high (18%). Some of the measured barriers count from H₂ dissolved in the oxide, which could move that first error by 0.1 eV (6%) either way. Those are all in Si, SiGe, SiC or SiO₂, and no other material's, passivant's or step's energy was checked. r²SCAN's anharmonic X–H stretches were on average 2.6% from 12 measured ones, some of them on free surfaces. That failed our check, as it did no better between like cases than predicting no change. Against 10 measured levels of dangling bonds at Si and SiC under SiO₂, HSE06 was 0.58 eV off on average (28% of the gap). That failed our check, as it did no better between like cases than predicting no change. On Si its +1/0 levels were on average 0.31 eV too low (28%), and its 0/−1 levels 0.13 eV too high (12%). On SiC those of a C adatom over a second-layer C, which may not be the measured centre, were 2.01 eV too high (62%). On the hollow site, which was tried afterwards, its +1/0 level was 0.43 eV too low (13%), and its 0/−1 level 0.92 eV too high (28%). Against 46 measured levels of main-group defects in bulk crystals, placed in the middle of such stacks' channels, HSE06 gave a value for 43, and was 0.13 eV off on average (7% of the gap). That missed our marks, but beat predicting no change between like cases. Against 24 measured levels of transition metals placed likewise, HSE06 was 0.18 eV off on average (13% of the gap). That passed our check. Against 9 measured levels in insulators, which are less surely assigned, HSE06 gave a value for 7, and was 0.54 eV off on average (8% of the insulator's calculated gap), mostly too low. That missed our marks, but beat predicting no change between like cases. Against 36 measured valence offsets at insulators, HSE06 was 0.73 eV off on average (36% of their size), mostly too low. That missed our marks, but beat predicting no change between like cases. HSE06's isotropic hyperfine couplings were a median of 22% from 9 measured ones. That missed our marks, but beat predicting no change between like cases. For SiO₂ on the polar faces of 4H-SiC, the HSE06 barrier for holes from 4H-SiC into amorphous SiO₂, at its (0001) face, is 0.64 eV (23%) under the median of 4 laboratories' measurements, which span 1.1 eV. For SiO₂ on the polar faces of 4H-SiC, the HSE06 barrier for electrons from the valence edge of 4H-SiC into amorphous SiO₂, at its (0001) face, is 0.72 eV (12%) under one laboratory's measurement."], "members": [{"member": "a dangling bond on C, backed by three Si, at H185, 1.0 Å into the 4H-SiC from interface 2, the C face, (000-1), of 4H-SiC under SiO₂", "HSE06": 3.73, "HISS": 4.3, "TASK": 3.45, "r²SCAN": 3.27}, {"member": "a dangling bond on C, backed by three Si, at H187, 0.9 Å into the 4H-SiC from interface 2, the C face, (000-1), of 4H-SiC under SiO₂", "HSE06": 3.82, "HISS": 4.39, "TASK": 3.56, "r²SCAN": 3.37}], "agreement": {"margin": 0.05, "HISS against HSE06": {"on_each_member's_sign": {"agree": 2, "disagree": 0}, "on_each_pair's_order": {"agree": 1, "disagree": 0}, "mean_difference": 0.57, "mean_absolute_difference_as_percent_of_the_mean_size": 15.1, "mean_absolute_difference_in_changes_between_members_as_percent_of_their_mean_size": 0.0}, "TASK against HSE06": {"on_each_member's_sign": {"agree": 2, "disagree": 0}, "on_each_pair's_order": {"agree": 1, "disagree": 0}, "mean_difference": -0.27, "mean_absolute_difference_as_percent_of_the_mean_size": 7.2, "mean_absolute_difference_in_changes_between_members_as_percent_of_their_mean_size": 22.2}, "r²SCAN against HSE06": {"on_each_member's_sign": {"agree": 2, "disagree": 0}, "on_each_pair's_order": {"agree": 1, "disagree": 0}, "mean_difference": -0.455, "mean_absolute_difference_as_percent_of_the_mean_size": 12.1, "mean_absolute_difference_in_changes_between_members_as_percent_of_their_mean_size": 11.1}}}]}